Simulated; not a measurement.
{"formula": "TaPd12Sn3", "space_group": "P4/mmm", "property": "electric field gradients and quadrupole couplings", "method": {"name": "r²SCAN", "program": "our DFT code", "known_error": "In our tests on 74 crystals, 83 quadrupole couplings of various elements lay typically 10% from the measured ones, and within 25% four times in five, though small ones can be far off."}, "notes": ["The gradients are for atoms at rest. Vzz is the tensor's principal value of largest size. A coupling is the size of eQVzz/h, for the isotope's tabulated quadrupole moment Q (Stone, IAEA, INDC(NDS)-0833, 2021). A site's number counts its element's sites in the structure's order.", "Spin–orbit coupling is left out, which can move the gradients at and beside Ta and Sn. In our tests it moved some heavy elements' by next to nothing, and Bi's in Bi₂Se₃ by over half."], "caution": "Some of these results are doubtful; see the notes after them.", "structure": {"cell": {"a": 3.979, "c": 15.98}, "sites": [["Ta", "1a", 0, 0, 0], ["Pd", "1c", 0.5, 0.5, 0], ["Pd", "1d", 0.5, 0.5, 0.5], ["Pd", "2h", 0.5, 0.5, 0.2452], ["Pd", "4i", 0, 0.5, 0.1179], ["Pd", "4i", 0, 0.5, 0.3738], ["Sn", "1b", 0, 0, 0.5], ["Sn", "2g", 0, 0, 0.252]], "relaxed_in": "r²SCAN", "starting_structure": "a calculated one from the Alexandria database"}, "values": {"sites": {"Ta": {"Vzz_1e21_V_per_m2": 1.68, "asymmetry": 0.0, "isotope": "181Ta", "quadrupole_coupling_size_MHz": 129, "highest_NQR_line_MHz": 27.6}, "Pd1": {"Vzz_1e21_V_per_m2": -9.22, "asymmetry": 0.0, "Vzz_axis": "along c", "isotope": "105Pd", "quadrupole_coupling_size_MHz": 147, "highest_NQR_line_MHz": 44.1}, "Pd2": {"Vzz_1e21_V_per_m2": -8.1, "asymmetry": 0.0, "Vzz_axis": "along c", "isotope": "105Pd", "quadrupole_coupling_size_MHz": 129, "highest_NQR_line_MHz": 38.8}, "Pd3": {"Vzz_1e21_V_per_m2": -8.42, "asymmetry": 0.0, "Vzz_axis": "along c", "isotope": "105Pd", "quadrupole_coupling_size_MHz": 134, "highest_NQR_line_MHz": 40.3}, "Pd4": {"Vzz_1e21_V_per_m2": -9.79, "asymmetry": 0.33, "Vzz_axis": "at right angles to c", "isotope": "105Pd", "quadrupole_coupling_size_MHz": 156, "highest_NQR_line_MHz": 45.9}, "Pd5": {"Vzz_1e21_V_per_m2": -8.22, "asymmetry": 0.13, "Vzz_axis": "at right angles to c", "isotope": "105Pd", "quadrupole_coupling_size_MHz": 131, "highest_NQR_line_MHz": 39.2}, "Sn1": {"Vzz_1e21_V_per_m2": -0.34, "asymmetry": 0.0}, "Sn2": {"Vzz_1e21_V_per_m2": 1.44, "asymmetry": 0.0}}}, "ground_state": {"method": "r²SCAN", "program": "our DFT code", "energy_above_hull_meV_per_atom": 0, "magnetic_order": "none"}, "notes_on_the_results": {"notes": ["By Löwdin's projections, Pd1's d orbitals hold 9.25 electrons, and dxy + dx²−y² − (dxz + dyz)/2 − dz² is −0.12, with z along the axis of Vzz; Pd3's d orbitals hold 9.37 electrons, and dxy + dx²−y² − (dxz + dyz)/2 − dz² is −0.05, with z along the axis of Vzz; Pd4's d orbitals hold 9.29 electrons, and dxy + dx²−y² − (dxz + dyz)/2 − dz² is −0.07, with z along the axis of Vzz. These counts move charge from anions to cations, so they compare only between sites with like neighbours, and to about 0.03 electron. A positive imbalance makes Vzz more positive, but uneven p orbitals, which aren't counted, often outweigh it.", "The gradient at Pd1, Pd2, Pd3, Pd4 and Pd5 is what is left of large parts that cancel. In our repeats of gradients over 0.3 × 10²¹ V/m² that passed our other checks, our DFT code's and VASP's sizes differed by over a quarter at 3 of 36 sites of Pd and 12 of 55 of Pt.", "At Ta, Sn1 and Sn2, a coarser mesh of k-points may change the gradient by up to a quarter, or by 0.04 × 10²¹ V/m² where it is small."]}, "run_times": {"this_property": ["Our DFT code, r²SCAN single point with electric field gradients (16 atoms, 768 k-points): 37 s on 16 vCPUs (Intel Xeon).", "Our DFT code, r²SCAN single point with electric field gradients (16 atoms, 324 k-points): 49 s on 4 vCPUs (Intel Xeon).", "Our DFT code, r²SCAN single point (16 atoms, 864 k-points): 29 s on 16 vCPUs (AMD EPYC).", "Together these used 21 vCPU-minutes."]}}